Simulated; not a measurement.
{"material": "amorphous SiO₂/largely crystalline HfO₂ with an oxide layer of 50% Mg and 50% Sm", "family": "dipole layers between amorphous silica and largely crystalline hafnia", "design": {"dopant": "Mg", "codopant": "Sm", "share": 50}, "added_cations_1e14_per_cm2": {"Mg": 3.63, "Sm": 3.63}, "method": "Learned potentials made this structure. NEP89 quenched the two films, and PET-MAD relaxed them, and then, with every mass set to 25 u, melted the middle of the stack at 5000 K, held it at 3200 K for 4.5 ps, cooled it to 1400 K in 9 ps and then to 100 K, and relaxed it. r²SCAN in our DFT code at 500 eV (PAW, Γ point, dipole correction) then relaxed it for up to 12 steps, towards 0.12 eV/Å. Atoms tagged 0 stayed where the potentials put them, and those tagged 2 moved as one body. The undoped stacks' and crystalline oxides' values were calculated beforehand in our DFT code, with the same PAW files. A threshold shift is the vacuum step of a blank, which is the same stack with a layer of HfO₂, less this stack's. The learned potential is poor for open 4f shells, so it melted Y in place of Sm, and only the DFT relaxation tells the two apart. There Sm is trivalent, with its 4f electrons held in the core, so their levels are left out of the gap.", "check_against_measurements": "This method missed its check: for six elements, differences between mean shifts were 0.32 V off, where 0.25 was allowed and predicting no change gives 0.44. That supports a large change's direction, and not its size. The other quantities are unchecked. No measured shift was compared for Sm.", "limits": "There is no silicon channel, gate metal or fixed charge, and the layer was put at the interface by hand. The potentials have no explicit long-range electrostatics. PET-MAD's energies favour large dipoles more than r²SCAN's do, so it probably exaggerates differences between layers. The slab's free faces can set its gap. The melt's height is fixed by an assumed volume for each oxide, which the added thickness mostly repeats.", "note": "This is one small glass. Its step scatters from glass to glass by 0.6 to 1.2 V, depending on the layer, so only the mean of many is a prediction. A state's shares are as our DFT code divides it among the atoms, and another division would give other shares.", "caution": "Some of these results are doubtful; see the notes after them.", "zero_of_the_shifts": "The blank only adds HfO₂ to HfO₂, which should shift nothing, yet its vacuum step lies 0.26 ± 0.05 V from that of the stack with no layer, for an unknown cause. So the zero of these shifts is unsure by about that much, and those from the blank were mostly more negative than the measured ones.", "threshold_shift_of_all_cells_V": {"mean": -0.436, "standard_error": 0.072, "cells": 128, "mean_from_the_stack_with_no_layer": -0.172}, "r2SCAN": {"vacuum_step_hafnia_less_silica_eV": -2.586, "slab_gap_eV": 3.25, "highest_filled_state_shares": {"Si": 0.01, "O": 0.95, "Hf": 0.01, "Mg": 0.0, "Sm": 0.03}, "lowest_empty_state_shares": {"Si": 0.0, "O": 0.4, "Hf": 0.6, "Mg": 0.0, "Sm": 0.0}, "threshold_shift_V": 0.981, "largest_force_left_eV_per_angstrom": 0.08, "dopants": {"Mg": {"effective_coordination_number": 3.73, "oxygen_bond_angstrom": 2.001, "share_of_its_oxygens_on_Si": 0.81, "share_of_its_oxygens_on_Hf": 0.38}, "Sm": {"effective_coordination_number": 5.46, "oxygen_bond_angstrom": 2.354, "share_of_its_oxygens_on_Si": 0.55, "share_of_its_oxygens_on_Hf": 0.6}}, "Si_O_Si_bridges": 38, "oxygens_on_one_Si": 20, "O_O_bonds": 0}, "structure_from_the_learned_potentials": {"cell_angstrom": [10.5, 10.5, 29.0], "elements": "Si Si O O Si O O Si O Si Si Si O O O O Si Si O O O O Si O O O O O Si O Si O O O O O Si O Si O Si O O O O O O O O O Si O Si Si Si Si O Si O O O O O Si Si O O O O O O Si O Hf O Hf O O O O O O O O O Hf O Hf Hf O O O O O O Hf Hf O Hf Hf O O O O O O Hf Hf O Hf Hf Hf O O Hf O Hf O O Hf O Hf O O Hf Hf O Hf O O O O O O Hf O O O O Hf O Hf O O O O Mg Mg Mg O Sm O Sm Sm O O O O O Mg Sm O", "tags": "011000010001101000101101010110100101011010111000000101110001111011010101222121111121211212211212111121122221112122212222222212112221112211221111111111111111111111", "positions_angstrom": [[4.136, 7.156, 6.47], [7.999, 1.381, 12.657], [8.184, 4.727, 11.194], [8.192, 3.64, 8.788], [0.783, 10.255, 6.122], [3.46, 0.611, 9.154], [5.888, 6.121, 8.688], [3.542, 8.132, 11.583], [10.328, 5.417, 8.067], [1.398, 2.364, 6.615], [1.23, 7.497, 6.041], [4.767, 8.592, 14.331], [9.587, 1.181, 12.926], [1.045, 3.868, 6.191], [4.144, 2.588, 10.944], [9.166, 0.664, 8.987], [3.33, 0.616, 7.546], [4.938, 7.411, 9.085], [4.586, 8.749, 12.706], [4.761, 0.127, 7.007], [10.334, 4.612, 14.674], [4.13, 7.201, 14.921], [5.347, 4.935, 7.666], [2.562, 0.754, 12.111], [4.253, 4.158, 8.576], [6.441, 3.58, 16.034], [7.31, 9.97, 7.223], [1.51, 6.464, 9.83], [7.374, 7.651, 15.439], [4.71, 5.647, 6.351], [8.508, 3.316, 10.357], [0.608, 2.029, 7.996], [0.932, 1.259, 5.486], [1.01, 0.583, 10.142], [3.703, 7.352, 8.029], [2.845, 4.724, 11.049], [5.804, 9.42, 7.291], [5.502, 4.814, 10.974], [6.165, 2.226, 14.993], [8.168, 1.87, 6.841], [10.476, 1.532, 9.387], [9.794, 10.191, 6.718], [7.72, 2.243, 11.26], [7.192, 0.032, 12.553], [2.572, 7.037, 12.267], [0.265, 6.257, 5.598], [1.03, 7.616, 7.67], [5.348, 8.243, 6.223], [2.071, 10.156, 7.14], [5.714, 8.797, 8.795], [7.937, 3.423, 7.215], [10.062, 2.816, 10.308], [8.584, 0.428, 7.465], [2.563, 0.305, 10.526], [4.186, 4.024, 10.302], [1.768, 5.915, 11.301], [6.418, 3.913, 7.038], [10.377, 4.962, 6.504], [2.784, 7.264, 5.613], [4.563, 7.324, 10.632], [8.736, 7.053, 14.796], [7.339, 8.485, 16.845], [1.673, 2.632, 13.825], [0.256, 6.779, 8.835], [6.735, 5.398, 11.822], [6.423, 8.467, 14.342], [2.973, 2.084, 6.917], [9.557, 7.412, 9.626], [0.846, 8.879, 5.271], [0.355, 5.871, 12.104], [8.918, 4.305, 6.26], [1.334, 3.884, 14.817], [3.63, 0.268, 23.665], [10.249, 7.266, 22.202], [6.116, 2.017, 21.902], [8.902, 5.477, 19.545], [6.113, 5.516, 21.909], [4.901, 7.235, 19.985], [4.354, 0.233, 20.032], [6.502, 6.33, 15.888], [7.56, 7.412, 19.515], [9.794, 2.077, 17.94], [0.864, 9.014, 21.909], [7.6, 0.156, 18.947], [0.862, 5.517, 21.915], [0.905, 7.33, 18.363], [7.481, 3.373, 19.539], [2.336, 2.017, 23.294], [3.109, 8.224, 16.504], [8.878, 3.765, 23.67], [8.839, 2.022, 21.706], [4.876, 8.693, 17.845], [9.978, 0.225, 20.11], [3.592, 2.023, 21.71], [10.483, 5.497, 18.176], [10.249, 3.766, 22.199], [3.614, 2.128, 19.532], [4.976, 5.409, 17.955], [0.84, 0.492, 13.526], [8.72, 1.816, 19.589], [6.114, 9.015, 21.906], [4.821, 3.862, 20.03], [2.37, 4.03, 19.397], [3.59, 9.014, 21.713], [3.627, 3.766, 23.668], [8.836, 5.515, 21.713], [2.335, 5.515, 23.298], [3.655, 8.869, 19.595], [7.255, 6.953, 11.735], [8.775, 9.06, 19.577], [2.335, 9.015, 23.297], [0.807, 3.479, 18.254], [8.878, 0.269, 23.66], [8.876, 7.266, 23.672], [7.584, 9.014, 23.294], [10.025, 7.216, 20.055], [10.252, 0.266, 22.193], [6.437, 3.765, 23.719], [3.587, 5.515, 21.712], [7.586, 2.017, 23.29], [3.626, 7.265, 23.667], [5.002, 0.267, 22.195], [6.439, 0.268, 23.72], [1.187, 3.764, 23.726], [3.526, 5.651, 19.515], [7.584, 5.515, 23.297], [3.992, 9.63, 15.251], [6.085, 3.738, 18.209], [1.189, 0.267, 23.72], [1.186, 7.268, 23.729], [6.436, 7.267, 23.722], [1.903, 1.681, 18.624], [2.841, 6.59, 17.74], [0.858, 0.424, 15.457], [4.998, 3.766, 22.194], [8.838, 9.012, 21.711], [10.004, 3.727, 20.033], [7.61, 5.368, 18.002], [0.864, 2.018, 21.906], [4.999, 7.264, 22.196], [6.279, 0.889, 15.805], [6.28, 7.04, 18.051], [7.46, 2.398, 13.931], [2.475, 5.048, 14.555], [4.967, 2.101, 18.086], [1.22, 7.74, 16.187], [6.248, 10.329, 17.372], [9.164, 6.499, 11.191], [3.43, 2.388, 12.772], [0.713, 9.021, 13.378], [0.632, 7.047, 14.142], [10.048, 8.865, 18.075], [0.626, 0.257, 17.48], [8.174, 4.751, 14.956], [2.807, 9.198, 10.678], [6.524, 5.093, 13.418], [4.791, 2.771, 14.261], [1.419, 3.493, 16.41], [2.237, 7.313, 19.968], [6.756, 8.754, 12.311], [4.694, 4.994, 14.928], [2.273, 9.261, 18.135]]}, "structure_after_r2SCAN": {"cell_angstrom": [10.5, 10.5, 29.0], "elements": "Si Si O O Si O O Si O Si Si Si O O O O Si Si O O O O Si O O O O O Si O Si O O O O O Si O Si O Si O O O O O O O O O Si O Si Si Si Si O Si O O O O O Si Si O O O O O O Si O Hf O Hf O O O O O O O O O Hf O Hf Hf O O O O O O Hf Hf O Hf Hf O O O O O O Hf Hf O Hf Hf Hf O O Hf O Hf O O Hf O Hf O O Hf Hf O Hf O O O O O O Hf O O O O Hf O Hf O O O O Mg Mg Mg O Sm O Sm Sm O O O O O Mg Sm O", "tags": "011000010001101000101101010110100101011010111000000101110001111011010101222121111121211212211212111121122221112122212222222212112221112211221111111111111111111111", "positions_angstrom": [[4.136, 7.156, 6.47], [7.964, 1.168, 12.408], [8.192, 4.582, 11.225], [8.192, 3.64, 8.788], [0.783, 10.255, 6.122], [3.46, 0.611, 9.154], [5.888, 6.121, 8.688], [3.47, 8.049, 11.511], [10.328, 5.417, 8.067], [1.398, 2.364, 6.615], [1.23, 7.497, 6.041], [4.824, 8.422, 14.183], [9.546, 0.945, 12.63], [1.045, 3.868, 6.191], [4.223, 2.499, 10.884], [9.166, 0.664, 8.987], [3.33, 0.616, 7.546], [4.938, 7.411, 9.085], [4.496, 8.733, 12.621], [4.761, 0.127, 7.007], [10.431, 4.321, 14.556], [4.222, 6.96, 14.632], [5.347, 4.935, 7.666], [2.675, 0.514, 12.012], [4.253, 4.158, 8.576], [6.554, 3.132, 15.876], [7.31, 9.97, 7.223], [1.549, 6.429, 9.76], [7.428, 7.42, 15.215], [4.71, 5.647, 6.351], [8.517, 3.23, 10.317], [0.608, 2.029, 7.996], [0.932, 1.259, 5.486], [1.001, 0.53, 10.148], [3.703, 7.352, 8.029], [2.838, 4.598, 10.94], [5.804, 9.42, 7.291], [5.499, 4.754, 10.9], [6.236, 1.854, 14.78], [8.168, 1.87, 6.841], [10.49, 1.504, 9.379], [9.794, 10.191, 6.718], [7.674, 2.096, 11.072], [7.098, -0.14, 12.296], [2.554, 6.899, 12.172], [0.265, 6.257, 5.598], [1.03, 7.616, 7.67], [5.348, 8.243, 6.223], [2.071, 10.156, 7.14], [5.714, 8.797, 8.795], [7.937, 3.423, 7.215], [10.082, 2.782, 10.309], [8.584, 0.428, 7.465], [2.555, 0.153, 10.432], [4.204, 3.938, 10.256], [1.772, 5.772, 11.184], [6.418, 3.913, 7.038], [10.377, 4.962, 6.504], [2.784, 7.264, 5.613], [4.612, 7.306, 10.64], [8.776, 6.823, 14.56], [7.463, 8.175, 16.667], [1.699, 2.422, 13.532], [0.256, 6.779, 8.835], [6.726, 5.251, 11.783], [6.468, 8.259, 14.148], [2.973, 2.084, 6.917], [9.57, 7.403, 9.649], [0.846, 8.879, 5.271], [0.347, 5.653, 11.942], [8.918, 4.305, 6.26], [1.426, 3.637, 14.569], [3.908, -0.291, 23.356], [10.528, 6.706, 21.893], [6.394, 1.457, 21.592], [9.134, 4.913, 19.216], [6.392, 4.956, 21.6], [5.153, 6.674, 19.689], [4.627, -0.317, 19.74], [6.568, 6.091, 15.702], [7.815, 6.856, 19.238], [10.046, 1.603, 17.642], [1.143, 8.455, 21.6], [7.822, -0.294, 18.719], [1.14, 4.958, 21.606], [1.1, 6.808, 18.119], [7.821, 2.959, 19.26], [2.615, 1.458, 22.984], [3.305, 7.767, 16.315], [9.156, 3.206, 23.361], [9.117, 1.462, 21.397], [5.029, 8.169, 17.612], [10.234, -0.308, 19.788], [3.87, 1.464, 21.4], [10.702, 4.965, 17.88], [10.528, 3.207, 21.89], [3.885, 1.57, 19.225], [5.193, 4.901, 17.656], [0.831, 0.321, 13.198], [9.001, 1.312, 19.299], [6.393, 8.456, 21.597], [5.092, 3.314, 19.723], [2.653, 3.462, 19.111], [3.868, 8.455, 21.404], [3.906, 3.206, 23.359], [9.114, 4.956, 21.404], [2.614, 4.956, 22.989], [3.878, 8.33, 19.341], [7.237, 6.798, 11.675], [8.951, 8.553, 19.281], [2.614, 8.455, 22.988], [1.091, 2.95, 17.942], [9.156, -0.291, 23.351], [9.155, 6.707, 23.363], [7.863, 8.455, 22.985], [10.277, 6.667, 19.777], [10.531, -0.293, 21.884], [6.715, 3.205, 23.41], [3.865, 4.956, 21.403], [7.865, 1.458, 22.981], [3.905, 6.706, 23.358], [5.281, -0.293, 21.886], [6.718, -0.291, 23.41], [1.465, 3.205, 23.416], [3.747, 5.114, 19.203], [7.863, 4.955, 22.988], [4.077, 9.35, 15.242], [6.342, 3.253, 17.975], [1.468, -0.292, 23.411], [1.465, 6.709, 23.42], [6.715, 6.707, 23.413], [2.212, 1.158, 18.243], [3.006, 6.028, 17.402], [0.855, 0.236, 15.108], [5.277, 3.206, 21.885], [9.117, 8.453, 21.402], [10.316, 3.186, 19.744], [7.839, 4.877, 17.627], [1.143, 1.458, 21.597], [5.278, 6.704, 21.887], [6.414, 0.474, 15.505], [6.479, 6.588, 17.801], [7.489, 2.143, 13.717], [2.512, 4.834, 14.278], [5.344, 1.498, 17.866], [1.381, 7.513, 16.012], [6.328, 10.068, 17.183], [9.135, 6.37, 11.127], [3.516, 2.149, 12.644], [0.724, 8.859, 13.062], [0.66, 6.869, 13.938], [10.18, 8.28, 17.801], [0.807, -0.309, 17.118], [8.251, 4.43, 14.835], [2.739, 9.032, 10.504], [6.499, 4.862, 13.343], [4.827, 2.411, 14.15], [1.713, 3.166, 16.125], [2.489, 6.714, 19.693], [6.627, 8.601, 12.014], [4.689, 4.666, 14.898], [2.444, 8.724, 18.007]]}, "notes_on_the_results": {"known_limit": "Where our DFT code holds a lanthanide's 4f shell in the core, it uses pslibrary's PAW files with an added f projector. That projector was set by agreement with VASP, so a repeat in VASP isn't wholly independent. "}, "run_times": ["melt and quench of 2 cells with the learned potential PET-MAD, 64 runs (162 atoms): 2,073 to 5,385 s each on 4 vCPUs (AMD EPYC, Intel Xeon).", "r²SCAN relaxation in our DFT code, 128 runs (162 atoms): 126 to 837 s each on 16 vCPUs (AMD EPYC, Intel Xeon).", "HSE06 single point in our DFT code, 4 runs (162 atoms): 454 to 574 s each on 16 vCPUs (AMD EPYC)."]}